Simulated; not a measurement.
{"formula": "YbTiSbO6", "space_group": "P312", "property": "Mössbauer parameters", "of": {"nucleus": "121Sb"}, "method": {"name": "r²SCAN", "program": "dft", "known_error": "In our tests its isomer shifts missed 16 measured ones by 0.5 mm/s on average, and its quadrupole couplings missed 83 measured ones of various elements, three of them Sb's, by 10% in the median."}, "notes": ["The parameters are for atoms at rest. Velocities are for the γ ray of 37.13 keV. The coupling is eQVzz, for the ground level's tabulated quadrupole moment Q of −543 mb (Stone, IAEA, INDC(NDS)-0833, 2021).", "The hyperfine field rests on the calculated magnetic order, leaves out its orbital and dipolar parts, and isn't given as a value. At Sb in Pd₂MnSb it was 15% too large (Phys. Rev. C 13, OSTI 7362589).", "The isomer shift is against InSb, from the density at the nucleus by a straight line that is fitted to the measured shifts of 16 sites. In our tests that line put InSb itself at +0.47 mm/s, and not at zero. How well it ranks similar crystals hasn't been tested.", "Spin–orbit coupling is left out, which can move the gradients at and beside Yb and Sb. In our tests it moved some heavy elements' by next to nothing, and Bi's in Bi₂Se₃ by over half.", "The gradients are those of the magnetic state, whose order, uneven filling of the orbitals or slight distortion can give a site a gradient or an asymmetry that the structure's symmetry forbids.", "The remaining notes are on the crystal's structure and ground state.", "r²SCAN binds trivalent Yb too weakly, by about 0.6 eV for each Yb atom beyond its usual error, and divalent YbCl₂ by 0.4, in our tests against measurement. It also puts Yb's filled 4f levels too high, which narrows the gap of a compound of divalent Yb or closes it.", "Beside the open 4f shell of trivalent Ce, Eu or Yb, the gap in r²SCAN usually opens at the 4f levels, and was 4 to 8 times too narrow in our tests on five oxides.", "With spin–orbit coupling a gap in r²SCAN is usually too narrow, so it needn't be nearer the real one than the gap without.", "r²SCAN can choose the wrong magnetic order, or give one to a crystal that really has none."], "caution": "The crystal's structure or ground state is in some doubt; see the notes after the results.", "structure": {"cell": {"a": 5.163, "c": 4.756}, "sites": [["Yb", "1a", 0, 0, 0], ["Ti", "1d", "1/3", "2/3", 0.5], ["Sb", "1f", "2/3", "1/3", 0.5], ["O", "6l", 0.0021, 0.36, 0.2747]], "relaxed_in": "r²SCAN", "starting_structure": "a guess, made by putting other elements into another crystal's structure, and relaxing or resizing it with learned potentials"}, "values": {"sites": {"Sb": {"isomer_shift_mm_per_s": 8.26, "quadrupole_coupling_mm_per_s": -1.26, "Vzz_1e21_V_per_m2": 2.87, "asymmetry": 0, "Vzz_axis": "along c", "contact_hyperfine_field_T": null}}}, "ground_state": {"method": "r²SCAN", "program": "dft", "energy_above_hull_meV_per_atom": 33, "magnetic_order": "ferromagnetic", "kind_of_order_is_decided_in_this_method": false}, "notes_on_the_results": {"notes": ["At Sb the calculation gives a contact hyperfine field of −1.2 T, counted as positive along the crystal's net spin moment.", "By Löwdin's projections, Sb's valence shell holds 0.95 s and 1.74 p electrons, of which the p orbital along the axis of Vzz holds 0.57 electrons, and the two across it 0.59 each on average. These counts move charge from anions to cations, so they compare only between sites with like neighbours, and to about 0.03 electron. In our tests an imbalance of under 0.2 electron followed the gradient poorly. In a few test crystals an s electron was worth about −19 mm/s of shift, and a p electron +1.", "The remaining notes are on the crystal's structure and ground state.", "The magnetic order is undecided, since the lowest states are too close to rank with confidence.", "The gap depends on the order: in r²SCAN and on the same k-points, another state, with opposed spins and no net moment, has a gap that is 0.13 eV wider."]}, "run_times": {"this_property": ["r²SCAN single point with electric field gradients (9 atoms, 392 k-points, spin-polarised): 2.2 min on 4 vCPUs (Intel Xeon).", "r²SCAN single point (9 atoms, 392 k-points, spin-polarised): 2.4 min on 4 vCPUs (Intel Xeon).", "Together these used 19 vCPU-minutes."]}}